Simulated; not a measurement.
{"material": "amorphous Co₅₈B₂₈W₉Ta₅", "nominal_atomic_percent": {"B": 28.0, "Co": 58.0, "Ta": 5.0, "W": 9.0}, "how_its_cells_were_made": "The learned potential PET-OMat-S 1.0 cooled 4 melts of about 100 atoms (starting temperature 3300 to 3900 K) at 91 to 110 K/ps, with its pressure corrected to DFT's, to 45% of their starting temperature, and then to 300 K in a few ps. VASP, in r²SCAN at one k-point, with collinear spin from a ferromagnetic start, then relaxed each glass's atoms and volume at 0 K. So fast a quench leaves more disorder than a real glass has, and the composition may really crystallise or unmix.", "cell": "Number 3 of 4. One cell's values scatter about the glass's.", "atoms_in_the_cell": {"B": 28, "Co": 57, "Ta": 5, "W": 9}, "structure": {"method": "A learned potential's quench, relaxed in r²SCAN by VASP.", "cubic_cell_side_angstrom": 9.955, "positions_angstrom": {"B": [[9.75, 1.2, 1.97], [8.65, 6.71, 7.39], [4.45, 4.09, 8.72], [8.27, 9.85, 6.72], [6.53, 7.95, 5.1], [1.16, 1.38, 8.83], [4.65, 9.26, 2.66], [0.65, 1.61, 5.78], [0.36, 7.49, 7.02], [7.23, 3.92, 3.98], [2.0, 4.13, 7.7], [5.65, 0.8, 3.41], [3.73, 1.3, 0.6], [6.62, 8.83, 0.71], [9.41, 4.71, 9.67], [4.02, 6.14, 1.85], [4.07, 2.88, 7.26], [7.46, 1.51, 0.59], [0.86, 5.87, 9.86], [7.78, 4.06, 2.31], [1.2, 7.66, 2.65], [5.82, 5.53, 8.25], [6.23, 4.07, 9.29], [9.12, 0.21, 3.43], [1.17, 9.72, 9.66], [0.41, 2.94, 2.19], [8.32, 8.5, 0.05], [3.67, 7.19, 0.13]], "Co": [[5.77, 4.83, 5.05], [1.29, 4.06, 0.67], [7.53, 5.11, 0.6], [5.12, 7.79, 1.39], [6.33, 3.06, 1.05], [0.3, 3.22, 8.58], [3.33, 8.73, 7.03], [9.25, 8.03, 3.46], [2.8, 9.1, 1.09], [9.17, 8.8, 8.22], [9.81, 9.84, 5.23], [7.28, 0.12, 4.94], [7.84, 5.11, 8.29], [2.91, 0.44, 8.9], [5.62, 0.61, 1.31], [9.48, 1.37, 7.39], [6.7, 8.98, 3.06], [9.71, 6.19, 5.51], [4.79, 9.1, 9.29], [0.37, 5.5, 7.86], [1.2, 9.63, 2.97], [3.95, 4.83, 6.74], [6.04, 3.78, 7.32], [4.41, 7.04, 5.7], [1.2, 9.66, 7.29], [7.07, 1.41, 7.15], [6.6, 6.45, 6.64], [9.06, 6.74, 9.5], [1.25, 6.0, 3.83], [9.45, 0.9, 9.85], [4.16, 0.92, 6.87], [2.04, 2.1, 7.11], [8.36, 8.03, 5.93], [7.64, 7.28, 1.64], [7.18, 0.04, 9.2], [9.33, 4.0, 3.7], [2.19, 6.32, 6.61], [1.99, 3.68, 3.0], [0.26, 8.35, 0.94], [1.67, 1.59, 1.06], [6.69, 7.37, 9.15], [5.24, 3.0, 3.2], [5.05, 5.63, 0.1], [3.32, 2.86, 5.12], [4.39, 6.96, 8.1], [8.26, 9.76, 1.58], [2.34, 0.58, 5.22], [2.78, 5.32, 9.09], [0.67, 1.81, 3.78], [8.64, 2.13, 5.24], [5.46, 7.17, 3.67], [2.83, 2.82, 9.17], [7.81, 2.7, 8.88], [3.19, 7.8, 3.15], [2.13, 6.39, 1.37], [8.94, 3.09, 1.0], [7.73, 6.23, 4.2]], "Ta": [[1.03, 3.94, 5.62], [5.8, 2.19, 5.34], [3.52, 5.28, 4.06], [3.37, 1.31, 2.97], [9.61, 5.72, 1.96]], "W": [[5.96, 5.26, 2.45], [1.68, 8.14, 5.09], [7.62, 1.87, 2.95], [4.59, 9.4, 4.89], [5.3, 1.87, 8.99], [1.8, 7.7, 8.86], [3.78, 3.79, 1.25], [6.05, 9.01, 7.09], [8.16, 4.27, 6.09]]}}, "density": {"method": "The volume that VASP's r²SCAN gave after the learned potential's quench.", "known_error": "Against 31 measured amorphous metals it was 3% high on average, and its root-mean-square error in a change was 9%.", "g_per_cm3": 10.5}}